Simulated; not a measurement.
{"formula": "Ca6PdSb2", "space_group": "P-62m", "property": "relaxed structure and formation energy", "method": {"name": "r²SCAN+rVV10", "program": "dft", "known_error": "On compounds with a large volume per atom in our tests, it missed measured formation enthalpies by 0.06 eV per atom and volumes by 1.7% on average. Its competing phases and elements may have used any of our builds. Put on one zero, their energies agreed within 0.13 meV per atom in nine of ten, but about one magnetic run in fifty ended in another state."}, "notes": ["A learned potential took the relaxation's first steps, and DFT finished it. No distortion of lower symmetry was looked for, except any that an order of spins or orbitals brings, so the crystal may be unstable against one.", "The values with spin–orbit coupling rest on a further run, with no atom moved and the spins started along c. All the others leave it out.", "The hull is built from a list of measured and predicted phases of these elements, in the same method. Most of those were relaxed by a learned potential and then loosely by DFT, which in a few left the potential's cell as it was.", "In our tests the cohesive energies of 22 transition metals missed by 0.4 eV per atom on average, and a compound carries its elements' errors in proportion.", "The states at the Fermi level are averaged over about 0.1 eV.", "A label such as Ca1 counts that element's sites, in the structure's order.", "The formation energy is relative to fcc Ca, fcc Pd (ferromagnetic in r²SCAN+rVV10, unlike the real metal; the moments lower that metal by about 10 meV per Pd atom) and rhombohedral Sb.", "Our list of phases has no other structure of this formula, so none was compared."], "caution": "Some of these results are doubtful; see the notes after them.", "values": {"formation_energy_eV_per_atom": -0.836, "energy_above_hull_meV_per_atom": 51, "cohesive_energy_eV_per_atom": 3.43, "band_gap_eV": 0.0, "states_at_fermi_level_per_eV_per_atom": 0.47, "unenhanced_sommerfeld_coefficient_mJ_per_K2_per_mol_of_atoms": 1.1, "density_g_per_cm3": 3.67, "volume_Å3_per_atom": 29.69, "magnetic_order": "ferromagnetic", "kind_of_order_is_decided_in_this_method": false, "net_moment_μB_per_formula_unit": 0.71, "formation_energy_with_spin_orbit_eV_per_atom": -0.835, "band_gap_with_spin_orbit_eV": 0.0, "dimensions_of_bonding": 3, "is_polar": false, "nearest_neighbours_Å": {"Ca–Pd": 3.03, "Ca–Sb": 3.19}, "neighbours": {"Ca1": "4 Sb at 3.37 Å, 1 Pd at 3.39 Å and 6 Ca (2 at 3.64 and 4 at 3.71 Å)", "Ca2": "2 Pd at 3.03 Å, 2 Sb at 3.19 Å and 8 Ca (2 at 3.52, 2 at 3.64 and 4 at 3.71 Å)", "Pd": "9 Ca (6 at 3.03 and 3 at 3.39 Å) [tricapped trigonal prism]", "Sb": "9 Ca (3 at 3.19 and 6 at 3.37 Å) [tricapped trigonal prism]"}, "lowest_mixture_of_other_formulas": [{"formula": "Ca5Sb3", "space_group": "Pnma", "share_of_atoms": 0.444, "formation_energy_eV_per_atom": -1.196, "structure_is_from": "the Materials Project"}, {"formula": "Ca5Pd2", "space_group": "C2/c", "share_of_atoms": 0.389, "formation_energy_eV_per_atom": -0.458, "structure_is_from": "the Materials Project"}, {"formula": "Ca2Sb", "space_group": "I4/mmm", "share_of_atoms": 0.167, "formation_energy_eV_per_atom": -1.066, "structure_is_from": "the Materials Project"}], "energy_above_that_mixture_meV_per_atom": 51}, "structure": {"cell": {"a": 8.281, "c": 4.499}, "sites": [["Ca", "3f", 0.4094, 0, 0], ["Ca", "3g", 0.7546, 0, 0.5], ["Pd", "1a", 0, 0, 0], ["Sb", "2d", "1/3", "2/3", 0.5]], "relaxed_in": "r²SCAN+rVV10", "before_relaxation": {"source": "a calculated one from the Alexandria database", "space_group": "P-62m", "cell": {"a": 8.364, "c": 4.509}, "sites": [["Ca", "3f", 0.409, 0, 0], ["Ca", "3g", 0.754, 0, 0.5], ["Pd", "1a", 0, 0, 0], ["Sb", "2d", "1/3", "2/3", 0.5]]}}, "notes_on_the_results": {"notes": ["The magnetic order is undecided, since a rougher run with opposed spins, which are slight within the atomic spheres, ended near or below parallel spins and wasn't followed up. DFT often gives a metal weak moments that the real one lacks, so this one's may not be real.", "Its states at the Fermi level have no value with spin–orbit coupling, since the ground state and the further runs with it and without it don't all have the same net moment, which may or may not be the coupling's doing."]}, "run_times": {"relaxation_and_ground_state": ["The learned potential PET-MAD, first guess at the structure, which DFT may not use (9 atoms): 12 s on 4 vCPUs (AMD EPYC).", "r²SCAN+rVV10 single point, 5 runs (9 atoms): from 16 s (200 k-points, light settings) to 28 s (200 k-points, spin-polarised, light settings) on 4 vCPUs (AMD EPYC), summing to 1.8 min.", "r²SCAN+rVV10 single point, 9 runs (spin-polarised): from 15 s (9 atoms, 288 k-points, light settings) to 1.8 min (18 atoms, 180 k-points, light settings) on 16 vCPUs, summing to 6.0 min.", "r²SCAN+rVV10 relaxation (9 atoms, 200 k-points, spin-polarised, 4 steps): 22 s on 16 vCPUs (AMD EPYC).", "r²SCAN+rVV10 single point with band energies (9 atoms, 396 k-points, bands at 98 k-points, spin-polarised): 34 s on 16 vCPUs (AMD EPYC).", "r²SCAN+rVV10 single point with density of states (9 atoms, 112 k-points, 896-point k-mesh for the density of states, spin-polarised): 21 s on 16 vCPUs (AMD EPYC).", "r²SCAN+rVV10+SOC single point with density of states (9 atoms, 112 k-points, 896-point k-mesh for the density of states): 51 s on 16 vCPUs (AMD EPYC).", "Together these used 2.3 vCPU-hours."]}}